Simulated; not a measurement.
{"formula": "MnO(SeO4)", "space_group": "C2/c", "property": "altermagnetism and spin splitting", "method": {"name": "r²SCAN+U (U = 1.7 eV on Mn)", "program": "dft", "known_error": "Its classing of a given order agreed with a second analysis for all 137 antiferromagnets in our tests, and r²SCAN overstated the largest splitting by 40% in the one metal that we set against photoemission (Yang et al., arXiv:2405.12575)."}, "notes": ["These values belong to the calculated collinear order, which may well not be the real one, and another order would have others.", "A mean splitting is over a k-mesh with points where symmetry allows no splitting, which in our tests made it typically 5% too low, and can hide most of a small one.", "The search can miss an order that alternates from cell to cell, which would be no altermagnet. In our tests on 166 altermagnets that such a search had put below all other sorts of order, a missed one cut that lead by over 25% in a quarter of them, and lay below the altermagnet in two.", "The remaining notes are on the crystal's structure and ground state.", "In our tests on oxides, the gap in r²SCAN with a U missed measured ones by 0.5 eV on average, and was about as often too wide as too narrow.", "r²SCAN+U can choose the wrong magnetic order, or give one to a crystal that really has none."], "values": {"is_altermagnet": true, "largest_spin_moment_within_a_sphere_μB": 2.31, "wave_type": "d", "mean_splitting_in_the_top_1_eV_of_filled_states_eV": 0.045, "mean_splitting_in_the_bottom_1_eV_of_empty_states_eV": 0.25, "largest_splitting_in_those_filled_states_eV": 0.213, "is_clearly_below_other_sorts_of_order": false, "best_other_order_less_best_altermagnet_meV_per_magnetic_atom": 0.3}, "structure": {"cell": {"a": 6.434, "b": 8.359, "c": 6.822, "beta": 113.72}, "sites": [["Mn", "4a", 0, 0, 0], ["Se", "4e", 0, 0.3172, 0.25], ["O", "4e", 0, 0.9349, 0.25], ["O", "8f", 0.118, 0.2091, 0.1193], ["O", "8f", 0.1895, 0.4323, 0.4322]], "relaxed_in": "r²SCAN+U (U = 1.7 eV on Mn)", "starting_structure": "a calculated one from the Materials Project"}, "ground_state": {"method": "r²SCAN+U", "program": "dft", "energy_above_hull_meV_per_atom": 108, "magnetic_order": "antiferromagnetic"}, "notes_on_the_results": {"notes": ["In the calculated order, spins are opposed in all of the Mn–Mn pairs at 3.41 Å. The real crystal's pattern can be another.", "It is an altermagnet, of d-wave type. No translation or inversion takes one spin's atoms to the other's, but a twofold rotation does. So the two spins' bands are split, with a sign that changes across two surfaces through Γ. Of the orders that were searched, the best that isn't an altermagnet lies within 1 meV per Mn of it, which is too close to rank. That compares the best order of each sort on the structure and k-points of the search's rougher runs, and so leaves out what each gains by relaxing. Some planes of its magnetic atoms lie 4.8 Å apart, and with the spins reversed in every other period across those it would be no altermagnet. With no atom moved, that order lies 1.7 meV per Mn higher. The energy that is given for the best other order counts that one too.", "The splittings leave out spin–orbit coupling, and are between each band and the same band of the other spin at its k-point. The largest splitting found in the top 1 eV of the filled states is 0.21 eV, between −0.73 and −0.51 eV from the valence top, at a point near k = (0, 0.4, 0.13). Bands are paired in order of energy, which understates a splitting where they cross. Here k is in the reciprocal axes of the conventional cell."]}, "run_times": {"this_property": ["r²SCAN+U single point, 2 runs (spin-polarised): 9 s (14 atoms, 128 k-points) and 14 s (28 atoms, 64 k-points) on 16 vCPUs (AMD EPYC)."]}}